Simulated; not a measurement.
{"conductor": "Ru (hcp)", "space_group": "P6_3/mmc (194)", "shape": "a free-standing (11-20) film", "atoms_in_the_bare_cut's_repeat": "Ru10", "cover_on_the_upper_face": "Cl", "nominal_thickness_nm_at_r²SCAN's_lattice": 0.68, "series": ["The (11-20) films of Ru (hcp), with Cl on the upper face", "Covers on the 0.68 nm (11-20) film of Ru (hcp)"], "about": "The ballistic conductance counts the channels that are open along the current, with the atoms at rest. It's the most that this perfect periodic structure could pass, with ideal contacts, and isn't a resistivity: a real line conducts far less once it's longer than a mean free path, and roughness can scatter its surface's states most.", "method": "Plane-wave PAW DFT in VASP, in r²SCAN, PBEsol and RPBE, at 450 eV, with the datasets Cl and Ru_pv, about 13 Å of vacuum and no dipole correction. The structure is r²SCAN's, and in PBEsol and RPBE it's scaled evenly to that method's own bulk volume, without being relaxed again. The self-consistent run, which gives the work function, has a Gaussian smearing of 0.06 eV, and k-points that span 60 Å or more. In its fixed potential we took the bands and their slopes at 220 k-points in r²SCAN. Our own script then continued each level linearly across its cell of that mesh, found the chemical potential at 300 K, and averaged the number of open channels over the electrons' energies. The bulk's values are calculated likewise, along the same direction. The nominal thickness is that of a layer that holds the conductor's atoms at the bulk's mean volume for an atom. The adsorption energy is over the bare film and half of a molecule of Cl2, at 0 K and with no zero-point energy, so a negative one binds. 1 fΩ m² is 10⁻¹⁵ Ω m², and one quantum is 77.5 µS.", "structure_found_by": "It's a flat cut through the crystal. It keeps r²SCAN's bulk lattice along its plane, in the shortest repeat. PBEsol relaxed all its atoms, both as cut and from a shaken start with no symmetry. The shaken one ended no lower, to within 5 meV, so r²SCAN then relaxed the other. Longer repeats and other packings weren't searched, so it needn't be the lowest form, and a real film might reconstruct or break up. One Cl atom in each repeat was then set on the upper face at 6 places in turn, and the whole film was shaken and relaxed in PBEsol. Those ended up to 0.56 eV apart, and r²SCAN relaxed the lowest, in any symmetry that it nearly had and that cost it no energy. It did the same for the next that was over 0.02 eV higher, and this is the lower of the two. Other coverages, other orders and starts beneath the face weren't tried. The cover has one atom in each repeat of the bare film, or 5.0 per nm². It's perfectly ordered, so it changes the bands but scatters nothing. Its atoms lie 4.3 Å apart, in rows that are 4.7 Å apart and run at 0° to [0001] and 90° to [1-100]. r²SCAN's relaxation has 0.1 eV of smearing, and k-points that span 40 Å or more. With those it also tried a start with parallel moments and one with mixed signs. The cell is 0.090 eV lower with moments, so it was relaxed again with them, and the other methods start from those. Each method's final run also started from larger moments, whose state is taken, with no further relaxation, if it's over 3 meV lower. Another magnetic order may be lower still. The bare film, with which it's compared, is magnetic.", "tests": "Our sums gave free electrons' exact conductance within 1% in one, two and three dimensions, but they can miscount at a node or a small gap, usually upwards, unless the mesh there is very fine. Several metals' bulk conductances are within about 1% of those that a second code, our DFT code, gave by another method, and CoSi's and CuAl2's within 3%. A finer mesh moved most tested bulks' by at most about 1%. In seven films, of Cu, Ru, Mo, NiAl, MoP, CoSi and NbAs, a cutoff of 600 eV, 5 Å more vacuum, denser k-points or a finer mesh for the bands moved r²SCAN's conductance by at most 1.1%, its excess energy by 0.4% and its work function by 0.03 eV (0.7%). ", "lab_check": "The conductance hasn't been checked against measurements. The work functions missed our check, on 24 clean faces of ten elements, in films of 1.5 nm or more, against Derry, Kern and Worth's recommended values (as arXiv:1902.07811 quotes them). On average r²SCAN's were 0.28 eV (5.9%) off, PBEsol's 0.20 eV (4.2%) and RPBE's 0.41 eV (8.7%), mostly too low, where our mark was 5%. Their changes between faces were 38 to 43% off, against a mark of 35%, though about 89% had the right sign.", "doubts": ["Some of these results are doubtful; see the notes after them."], "results": {"r²SCAN": {"ballistic_conductance_along": {"[0001]": {"in_quanta_of_2e2_over_h_per_nm_of_width": 7.35, "per_area_of_the_cross_section_per_fOhm_m2": 0.841, "the_bulk's_per_fOhm_m2": 1.68, "over_the_bulk's": 0.501, "over_the_bare_film's": 0.758, "quanta_with_the_chemical_potential_shifted_by_eV": {"-0.2": 8.19, "-0.1": 7.87, "+0.1": 7.08, "+0.2": 7.11}, "percent_in_the_up_spin": 52, "conductivity_over_the_bulk's_if_all_states_had_one_lifetime": 0.211}, "[1-100]": {"in_quanta_of_2e2_over_h_per_nm_of_width": 5.38, "per_area_of_the_cross_section_per_fOhm_m2": 0.616, "the_bulk's_per_fOhm_m2": 1.41, "over_the_bulk's": 0.438, "over_the_bare_film's": 0.887, "quanta_with_the_chemical_potential_shifted_by_eV": {"-0.2": 5.92, "-0.1": 6.16, "+0.1": 5.12, "+0.2": 4.89}, "percent_in_the_up_spin": 53, "conductivity_over_the_bulk's_if_all_states_had_one_lifetime": 0.134}}, "density_of_states_at_the_chemical_potential_per_eV_and_atom_of_the_conductor": 1.15, "the_bulk's_density_of_states": 0.771, "mean_of_the_two_faces'_work_functions_eV": 4.9, "adsorption_energy_eV_per_atom": -2.63, "moments_in_the_atoms'_spheres_muB": {"least": -0.91, "most": 1.04, "sum": 0.34}}, "PBEsol": {"lengths_scaled_by": 0.9942, "ballistic_conductance_along": {"[0001]": {"in_quanta_of_2e2_over_h_per_nm_of_width": 8.91, "per_area_of_the_cross_section_per_fOhm_m2": 1.03, "the_bulk's_per_fOhm_m2": 1.69, "over_the_bulk's": 0.606, "over_the_bare_film's": 0.718, "quanta_with_the_chemical_potential_shifted_by_eV": {"-0.2": 8.11, "-0.1": 8.89, "+0.1": 9.07, "+0.2": 10.0}, "conductivity_over_the_bulk's_if_all_states_had_one_lifetime": 0.211}, "[1-100]": {"in_quanta_of_2e2_over_h_per_nm_of_width": 5.76, "per_area_of_the_cross_section_per_fOhm_m2": 0.663, "the_bulk's_per_fOhm_m2": 1.42, "over_the_bulk's": 0.468, "over_the_bare_film's": 0.807, "quanta_with_the_chemical_potential_shifted_by_eV": {"-0.2": 6.62, "-0.1": 6.41, "+0.1": 6.07, "+0.2": 6.5}, "conductivity_over_the_bulk's_if_all_states_had_one_lifetime": 0.152}}, "density_of_states_at_the_chemical_potential_per_eV_and_atom_of_the_conductor": 1.45, "the_bulk's_density_of_states": 0.777, "mean_of_the_two_faces'_work_functions_eV": 4.92, "adsorption_energy_eV_per_atom": -2.56, "moments_in_the_atoms'_spheres_muB": "none"}, "RPBE": {"lengths_scaled_by": 1.0099, "ballistic_conductance_along": {"[0001]": {"in_quanta_of_2e2_over_h_per_nm_of_width": 7.6, "per_area_of_the_cross_section_per_fOhm_m2": 0.862, "the_bulk's_per_fOhm_m2": 1.65, "over_the_bulk's": 0.522, "over_the_bare_film's": 0.64, "quanta_with_the_chemical_potential_shifted_by_eV": {"-0.2": 8.3, "-0.1": 8.25, "+0.1": 8.07, "+0.2": 8.71}, "percent_in_the_up_spin": 50, "conductivity_over_the_bulk's_if_all_states_had_one_lifetime": 0.192}, "[1-100]": {"in_quanta_of_2e2_over_h_per_nm_of_width": 5.7, "per_area_of_the_cross_section_per_fOhm_m2": 0.646, "the_bulk's_per_fOhm_m2": 1.38, "over_the_bulk's": 0.467, "over_the_bare_film's": 0.723, "quanta_with_the_chemical_potential_shifted_by_eV": {"-0.2": 5.75, "-0.1": 6.01, "+0.1": 5.77, "+0.2": 5.66}, "percent_in_the_up_spin": 49, "conductivity_over_the_bulk's_if_all_states_had_one_lifetime": 0.147}}, "density_of_states_at_the_chemical_potential_per_eV_and_atom_of_the_conductor": 1.39, "the_bulk's_density_of_states": 0.845, "mean_of_the_two_faces'_work_functions_eV": 4.75, "adsorption_energy_eV_per_atom": -2.16, "moments_in_the_atoms'_spheres_muB": {"least": -0.37, "most": 0.49, "sum": 0.28}}}, "agreement_on_the_conductance_per_area": {"[0001]": {"range_across_methods_as_percent_of_their_mean": 20, "it_is": "below the bulk's in every method"}, "[1-100]": {"range_across_methods_as_percent_of_their_mean": 7, "it_is": "below the bulk's in every method"}}, "inside_the_film": {"about": "In r²SCAN. The shares of the conductance along [0001] weigh each state by its projections on the atoms' spheres, which favour d orbitals.", "layers": 5, "spacings_of_the_top_layers_in_the_bulk_and_here_A": [[1.354, 1.295], [1.354, 1.359], [1.354, 1.349]], "the_cover": {"atoms_per_nm2": 5.0, "height_over_the_conductor's_highest_atom_A": 1.96, "bonds_within_1.25_times_its_shortest_A": {"Ru": [2.4, 2.4]}, "percent_of_the_conductance": 1.1}, "percent_of_the_conductance_by_layer_from_the_top": [["Ru2", 18.8], ["Ru2", 17.0], ["Ru2", 19.1], ["Ru2", 18.4], ["Ru2", 25.7]]}, "structure_in_r²SCAN": {"repeat_A": [[4.2646, 0.0, 0.0], [0.0, 4.6915, 0.0]], "currents'_directions": {"[0001]": [1.0, 0.0, 0.0], "[1-100]": [0.0, 1.0, 0.0]}, "atoms_A": [["Ru", 3.234, 0.835, 7.556], ["Ru", 1.147, -0.657, 7.556], ["Ru", 3.265, 3.169, 8.811], ["Ru", 1.116, 1.701, 8.811], ["Ru", 3.27, 0.859, 10.16], ["Ru", 1.112, -0.681, 10.16], ["Ru", 3.241, 3.193, 11.519], ["Ru", 1.14, 1.677, 11.519], ["Ru", 3.22, 0.916, 12.814], ["Ru", 1.161, -0.738, 12.814], ["Cl", 0.058, 0.089, 14.778]], "their_moments_muB": [-0.93, -0.93, -0.01, -0.01, 0.04, 0.04, -0.04, -0.04, 1.03, 1.03, 0.04]}, "notes_on_the_results": {"doubts": ["It has moments in r²SCAN, unlike the bulk in these runs. r²SCAN tends to overestimate a metal's moments, so they may be too large or spurious.", "The methods differ by over half on the largest moment, which is part of their spread."]}, "run_times": ["r²SCAN relaxation of a bulk crystal, in VASP, 2 runs (2 atoms): 24 to 67 s each on 16 vCPUs (AMD EPYC).", "r²SCAN bands of a bulk crystal, in VASP (2 atoms): 178 s on 16 vCPUs (AMD EPYC).", "PBEsol relaxation of a bulk crystal, in VASP, 2 runs (2 atoms): 9 to 29 s each on 16 vCPUs (AMD EPYC).", "PBEsol bands of a bulk crystal, in VASP (2 atoms): 74 s on 16 vCPUs (AMD EPYC).", "RPBE relaxation of a bulk crystal, in VASP, 2 runs (2 atoms): 18 to 44 s each on 16 vCPUs (AMD EPYC, Intel Xeon).", "RPBE bands of a bulk crystal, in VASP (2 atoms): 67 s on 16 vCPUs (AMD EPYC).", "PBEsol relaxation of a film, in VASP, 10 runs (10 to 11 atoms): 164 to 1,377 s each on 16 vCPUs (AMD EPYC, Intel Xeon).", "r²SCAN relaxation of a film, in VASP, 6 runs (10 to 11 atoms): 599 to 5,299 s each on 16 vCPUs (AMD EPYC).", "r²SCAN single point of a film, in VASP, 9 runs (10 to 11 atoms): 527 to 2,664 s each on 16 vCPUs (AMD EPYC, Intel Xeon).", "r²SCAN bands of a film, in VASP, 2 runs (10 to 11 atoms): 2,648 to 6,399 s each on 16 vCPUs (AMD EPYC, Intel Xeon).", "r²SCAN single point of a bulk crystal, in VASP (2 atoms): 169 s on 16 vCPUs (AMD EPYC).", "PBEsol bands of a film, in VASP, 2 runs (10 to 11 atoms): 855 to 3,150 s each on 16 vCPUs (AMD EPYC, Intel Xeon).", "PBEsol single point of a film, in VASP, 3 runs (10 to 11 atoms): 492 to 901 s each on 16 vCPUs (AMD EPYC, Intel Xeon).", "PBEsol single point of a bulk crystal, in VASP (2 atoms): 39 s on 16 vCPUs (Intel Xeon).", "RPBE bands of a film, in VASP, 2 runs (10 to 11 atoms): 1,141 to 3,199 s each on 16 vCPUs (AMD EPYC, Intel Xeon).", "RPBE single point of a film, in VASP, 3 runs (10 to 11 atoms): 448 to 1,267 s each on 16 vCPUs (Intel Xeon).", "RPBE single point of a bulk crystal, in VASP (2 atoms): 88 s on 16 vCPUs (AMD EPYC).", "PBEsol relaxation of a film, in VASP, which ended unfinished (11 atoms): 2,856 s on 16 vCPUs (AMD EPYC).", "r²SCAN relaxation of a molecule, in VASP, 2 runs (2 atoms): 20 to 36 s each on 16 vCPUs (Intel Xeon).", "r²SCAN single point of a molecule, in VASP (2 atoms): 18 s on 16 vCPUs (AMD EPYC).", "PBEsol relaxation of a molecule, in VASP, 2 runs (2 atoms): 10 to 11 s each on 16 vCPUs (Intel Xeon).", "PBEsol single point of a molecule, in VASP (2 atoms): 6 s on 16 vCPUs (Intel Xeon).", "RPBE relaxation of a molecule, in VASP, 2 runs (2 atoms): 8 to 14 s each on 16 vCPUs (AMD EPYC).", "RPBE single point of a molecule, in VASP (2 atoms): 9 s on 16 vCPUs (AMD EPYC)."]}